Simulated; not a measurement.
{"formula": "Y5SbTe4", "space_group": "I4/mmm", "property": "plasma frequency and Fermi velocity", "method": {"name": "r²SCAN+rVV10", "program": "The DFT code and BoltzTraP2 26.3.1", "known_error": "In our tests on 28 metals, its plasma frequencies missed the measured ones by 13% in the median and were mostly too high, most of all in the magnets Fe and FeSn, at 1.7 and 2.6 times the measured."}, "notes": ["BoltzTraP2 interpolated the bands from 72 irreducible k-points. The sums over the Fermi surface are at 300 K, without spin–orbit coupling. The plasma frequency is Drude's, unscreened. All electrons are taken to have one mean free path λ, which isn't calculated. Correlations that make electrons heavier are left out."], "structure": {"cell": {"a": 4.305, "c": 31.462}, "sites": [["Y", "2a", 0, 0, 0], ["Y", "4e", 0, 0, 0.2098], ["Y", "4e", 0, 0, 0.4062], ["Sb", "2b", 0, 0, 0.5], ["Te", "4e", 0, 0, 0.1032], ["Te", "4e", 0, 0, 0.307]], "relaxed_in": "r²SCAN+rVV10", "starting_structure": "a calculated one from the Alexandria database"}, "values": {"plasma_frequency_eV": 3.69, "rms_fermi_velocity_1e5_m_per_s": 5.84, "resistivity_times_mean_free_path_1e-16_ohm_m2": 21.9, "lowest_plasma_frequency_eV": 1.92, "highest_plasma_frequency_eV": 4.31, "resistivity_times_mean_free_path_along_best_axis_1e-16_ohm_m2": 16.4, "resistivity_times_mean_free_path_along_worst_axis_1e-16_ohm_m2": 68.0}, "ground_state": {"method": "r²SCAN+rVV10", "program": "dft", "energy_above_hull_meV_per_atom": 22, "magnetic_order": "none"}, "notes_on_the_results": {"notes": ["The plasma frequency is 4.31 eV in the ab plane and 1.92 along c, with a root mean square of 3.69. On their own k-mesh, these sums have 0.45 states per eV and atom at the Fermi level.", "The resistivity times λ is 16.4 × 10⁻¹⁶ Ω m² in the ab plane and 68.0 along c, with a harmonic mean of 21.9."]}, "run_times": {"this_property": ["r²SCAN+rVV10 single point with band energies, 3 runs (10 atoms, 243 k-points): from 8 s (bands at 35 k-points) to 24 s (bands at 320 k-points) on 16 vCPUs (AMD EPYC), summing to 42 s.", "BoltzTraP2, band interpolation and Boltzmann transport, 2 runs (10 atoms): 3 s (8 bands, 35 irreducible k-points) and 3 s (7 bands, 72 irreducible k-points) on 4 vCPUs (AMD EPYC).", "Together these used 12 vCPU-minutes."]}}